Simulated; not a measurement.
{"formula": "Sc4MgRh", "space_group": "F-43m", "property": "magnetic ground state among collinear orders", "method": {"name": "r²SCAN", "program": "dft", "known_error": "On metals with no moment on V to Ni or in an f shell in our tests, it told rightly whether a magnet has a net moment or is an antiferromagnet in 4 of 7, gave moments to 7 of 18 that have no magnetic order, and made weak magnets' moments several times too large. Its competing phases and elements may have used any of our builds. Put on one zero, their energies agreed within 0.13 meV per atom in nine of ten, but about one magnetic run in fifty ended in another state."}, "notes": ["The moments are spins alone, and a site's is that within a sphere whose radius is about 0.4 of its atom's shortest bond.", "A label such as Sc1 counts that element's sites, in the structure's order.", "The polarisation is averaged over about 0.1 eV."], "caution": "Some of these results are doubtful; see the notes after them.", "values": {"magnetic_order": "ferromagnetic", "kind_of_order_is_decided_in_this_method": false, "net_moment_μB_per_formula_unit": 0.78, "magnetisation_T": 0.068, "site_moments_μB": {"Sc1": 0.09, "Sc2": 0.11, "Sc3": 0.07}, "spin_polarisation_at_fermi_level_percent": 22, "list_of_orders": [{"order": "parallel spins", "energy_meV_per_magnetic_atom": -1.8}, {"order": "no moments", "energy_meV_per_magnetic_atom": 0}]}, "structure": {"cell": {"a": 12.864}, "sites": [["Sc", "16e", 0.0968, 0.0968, 0.0968], ["Sc", "24f", 0.3145, 0, 0], ["Sc", "24g", 0.5622, 0.25, 0.25], ["Mg", "16e", 0.3313, 0.3313, 0.3313], ["Rh", "16e", 0.8913, 0.8913, 0.8913]], "relaxed_in": "r²SCAN", "starting_structure": "a calculated one from the Alexandria database"}, "ground_state": {"method": "r²SCAN", "program": "dft", "energy_above_hull_meV_per_atom": 19}, "notes_on_the_results": {"notes": ["By their coarse meshes of k-points, the list's energies can be several meV off.", "The magnetic order is undecided, since the lowest states are too close to rank with confidence. One of them has no moments, and the values are for another. DFT often gives a metal weak moments that the real one lacks, so this one's may not be real.", "This is the lowest state found from 12 collinear starts. The list's distances and energies, per Sc, are from rougher runs with fewer k-points, on the structure relaxed from parallel spins. With the full k-points, and relaxed only where that promised a gain, the best other state lies 1.7 meV per Sc higher."]}}